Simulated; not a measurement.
{"formula": "La5PdSe4", "space_group": "I4/mmm", "property": "relaxed structure and formation energy", "method": {"name": "r²SCAN+rVV10", "program": "dft"}, "notes": ["A learned potential took the relaxation's first steps, and DFT finished it. No distortion of lower symmetry was looked for, except any that an order of spins or orbitals brings, so the crystal may be unstable against one.", "The hull is built from a list of measured and predicted phases of these elements, in the same method. Most of those were relaxed by a learned potential and then loosely by DFT, which in a few left the potential's cell as it was.", "In our tests the cohesive energies of 22 transition metals missed by 0.4 eV per atom on average, and a compound carries its elements' errors in proportion.", "The states at the Fermi level are averaged over about 0.1 eV.", "A label such as La1 counts that element's sites, in the structure's order.", "Our list of phases has no other structure of this formula, so none was compared."], "structure": {"cell": {"a": 4.296, "c": 30.424}, "sites": [["La", "2a", 0, 0, 0], ["La", "4e", 0, 0, 0.2009], ["La", "4e", 0, 0, 0.4004], ["Pd", "2b", 0, 0, 0.5], ["Se", "4e", 0, 0, 0.1007], ["Se", "4e", 0, 0, 0.301]], "relaxed_in": "r²SCAN+rVV10", "before_relaxation": {"source": "a calculated one from the Alexandria database", "space_group": "I4/mmm", "cell": {"a": 4.307, "c": 30.657}, "sites": [["La", "2a", 0, 0, 0], ["La", "4e", 0, 0, 0.2003], ["La", "4e", 0, 0, 0.3992], ["Pd", "2b", 0, 0, 0.5], ["Se", "4e", 0, 0, 0.1005], ["Se", "4e", 0, 0, 0.3003]]}}, "values": {"formation_energy_eV_per_atom": -1.945, "energy_above_hull_meV_per_atom": 38, "cohesive_energy_eV_per_atom": 5.59, "band_gap_eV": 0.0, "states_at_fermi_level_per_eV_per_atom": 0.69, "unenhanced_sommerfeld_coefficient_mJ_per_K2_per_mol_of_atoms": 1.62, "density_g_per_cm3": 6.61, "volume_Å3_per_atom": 28.07, "magnetic_order": "none", "dimensions_of_bonding": 3, "is_polar": false, "nearest_neighbours_Å": {"La–Se": 3.02, "La–Pd": 3.03}, "neighbours": {"La1": "4 Pd at 3.04 Å and 2 Se at 3.07 Å", "La2": "6 Se (4 at 3.04 and 2 at 3.05 Å) [LaSe₆ octahedron]", "La3": "5 Se (1 at 3.02 and 4 at 3.04 Å) and 1 Pd at 3.03 Å", "Pd": "6 La (2 at 3.03 and 4 at 3.04 Å) [octahedron]", "Se1": "6 La (4 at 3.04, 1 at 3.05 and 1 at 3.07 Å)", "Se2": "6 La (1 at 3.02, 4 at 3.04 and 1 at 3.05 Å)"}, "lowest_mixture_of_other_formulas": [{"formula": "LaSe", "space_group": "Fm-3m", "share_of_atoms": 0.8, "formation_energy_eV_per_atom": -2.274, "structure_is_from": "the Materials Project"}, {"formula": "LaPd", "space_group": "Cmcm", "share_of_atoms": 0.2, "formation_energy_eV_per_atom": -0.822, "structure_is_from": "the Materials Project"}], "energy_above_that_mixture_meV_per_atom": 38}, "notes_on_the_results": {"notes": ["Through its 2 Se, La1 shares corners with 10 La (La–Se–La 89 to 180°). Through its 6 Se, La2 shares edges with 12 La, and corners with 6 La (La–Se–La 178 to 180°). Through its 5 Se, La3 shares edges with 8 La, and corners with 9 La (La–Se–La 89 to 180°). That count leaves out Pd.", "The formation energy is relative to double hcp La, fcc Pd (ferromagnetic in r²SCAN+rVV10, unlike the real metal; the moments lower that metal by about 10 meV per Pd atom) and trigonal Se.", "The relaxed crystal is itself among the listed phases, one from Alexandria.", "No lower state came from starting with parallel or opposed spins."], "on_the_method": {"known_error": "On compounds with a large volume per atom in our tests, it missed measured formation enthalpies by 0.06 eV per atom and volumes by 1.7% on average. Its competing phases and elements may have used any of our builds. Put on one zero, their energies agreed within 0.13 meV per atom in nine of ten, but about one magnetic run in fifty ended in another state."}}, "run_times": {"relaxation_and_ground_state": ["The learned potential PET-MAD, first guess at the structure, which DFT may not use (10 atoms): 9 s on 4 vCPUs (Intel Xeon).", "r²SCAN+rVV10 single point, 11 runs (10 atoms): from 11 s (128 k-points, light settings) to 34 s (128 k-points, spin-polarised, light settings) on 4 vCPUs (AMD EPYC), summing to 4.2 min.", "r²SCAN+rVV10 single point (20 atoms, 64 k-points, spin-polarised, light settings): 23 s on 16 vCPUs (AMD EPYC).", "r²SCAN+rVV10 relaxation (10 atoms, 144 k-points, 5 steps): 14 s on 16 vCPUs (AMD EPYC).", "r²SCAN+rVV10 single point with band energies (10 atoms, 243 k-points, bands at 91 k-points): 14 s on 16 vCPUs (AMD EPYC).", "Together these used 31 vCPU-minutes."]}}